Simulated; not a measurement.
{"formula": "Sr3NiRu2O9", "space_group": "P-3m1", "property": "magnetic ground state among collinear orders", "method": {"name": "r²SCAN+U (U = 2.4 eV on Ni)", "program": "dft", "known_error": "On oxides and halides with a U in our tests, it told rightly whether a magnet has a net moment or is an antiferromagnet in 158 of 184, missed measured ordered moments by 0.3 μB on average, and gave an order to 10 of 11 that really have none. Its competing phases and elements may have used any of our builds. Put on one zero, their energies agreed within 0.13 meV per atom in nine of ten, but about one magnetic run in fifty ended in another state."}, "notes": ["The moments are spins alone, and a site's is that within a sphere whose radius is about 0.4 of its atom's shortest bond. That holds only a third to three quarters of a 4d or 5d ion's spin.", "A label such as O2 counts that element's sites, in the structure's order."], "caution": "Some of these results are doubtful; see the notes after them.", "structure": {"cell": {"a": 5.55, "c": 6.813}, "sites": [["Sr", "1a", 0, 0, 0], ["Sr", "2d", "1/3", "2/3", 0.3403], ["Ni", "1b", 0, 0, 0.5], ["Ru", "2d", "1/3", "2/3", 0.8294], ["O", "3e", 0.5, 0, 0], ["O", "6i", 0.1706, 0.8294, 0.6723]], "relaxed_in": "r²SCAN+U (U = 2.4 eV on Ni)", "starting_structure": "a calculated one from the Alexandria database"}, "values": {"magnetic_order": "antiferromagnetic", "kind_of_order_is_decided_in_this_method": true, "net_moment_μB_per_formula_unit": 0.0, "site_moments_μB": {"Ni": [1.71, -1.71], "Ru": [1.45, -1.45], "O2": [0.18, -0.18]}, "list_of_orders": [{"order": "the ground state's order (spins opposed in none of the Ni–Ru pairs at 3.90 Å and all of the Ru–Ru pairs at 4.00 Å)", "energy_meV_per_magnetic_atom": -60}, {"order": "spins opposed in half of the Ni–Ru pairs at 3.90 Å and all of the Ru–Ru pairs at 4.00 Å", "energy_meV_per_magnetic_atom": -42}, {"order": "spins opposed in 1/3 of the Ni–Ru pairs at 3.90 Å and 2/3 of the Ru–Ru pairs at 4.00 Å", "energy_meV_per_magnetic_atom": -36}, {"order": "parallel spins", "energy_meV_per_magnetic_atom": 0}, {"order": "spins opposed in all of the Ni–Ru pairs at 3.90 Å and all of the Ru–Ru pairs at 4.00 Å", "energy_meV_per_magnetic_atom": 1.4}, {"order": "Ni opposed to Ru (spins opposed in all of the Ni–Ru pairs at 3.90 Å and none of the Ru–Ru pairs at 4.00 Å)", "energy_meV_per_magnetic_atom": 79}]}, "ground_state": {"method": "r²SCAN+U", "program": "dft", "energy_above_hull_meV_per_atom": 0}, "notes_on_the_results": {"notes": ["By their coarse meshes of k-points, the list's energies can be several meV off.", "Spins are parallel out to 3.91 Å, and opposed in all of the Ru–Ru pairs at 3.96 Å and in none at 5.52 Å. The spins form (001) layers 2.3 Å apart, three up and three down. The pairs that O bridges at over 140° are Ni–O–Ru at 3.91 Å (179°), all parallel; and Ru–O–Ru at 3.96 Å (180°), all opposed.", "This is the lowest state found from 11 collinear starts. The list's distances and energies, per Ni or Ru atom, are from rougher runs with fewer k-points, on the structure relaxed from parallel spins. With the two compared states relaxed and with the full k-points, this state lies 66 meV per Ni or Ru atom below parallel spins. The list leaves out further states, from −19.9 up.", "The crystal has moments on Ru, which has no U, and in our tests on such compounds the gap in r²SCAN+U was typically a third of HSE06's.", "The ground state leaves out spin–orbit coupling, which is strong on Ru, and can change or remove the moments, and with them the order and any gap."]}}